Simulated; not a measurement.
{"material": "amorphous Zr₆₀Ba₄₀ oxide", "nominal_atomic_percent": {"Ba": 15.38, "O": 61.54, "Zr": 23.08}, "how_its_cells_were_made": "The learned potential PET-MAD-S 1.6 cooled 6 melts of about 100 atoms (starting temperature 4200 to 4400 K) at 91 to 97 K/ps, with its pressure corrected to DFT's, to 45% of their starting temperature, and then to 300 K in a few ps. VASP, in r²SCAN+rVV10 without spin, then relaxed each glass's atoms and volume at 0 K. Springs kept the hot anions from pairing. So fast a quench leaves more disorder than a real glass has, and the composition may really crystallise or unmix.", "cell": "Number 6 of 6. One cell's values scatter about the glass's.", "atoms_in_the_cell": {"Ba": 15, "O": 61, "Zr": 23}, "structure": {"method": "A learned potential's quench, last relaxed in r²SCAN+rVV10 by our DFT code.", "cubic_cell_side_angstrom": 11.685, "positions_angstrom": {"Ba": [[7.96, 0.3, 1.86], [2.46, 0.19, 9.69], [7.17, 5.69, 7.44], [10.33, 8.49, 2.13], [1.75, 8.79, 3.44], [7.34, 3.52, 10.53], [0.17, 1.1, 3.98], [4.07, 5.61, 1.88], [10.4, 5.96, 8.74], [1.12, 4.01, 6.48], [4.14, 6.08, 5.55], [3.25, 5.46, 9.31], [9.02, 2.45, 6.49], [11.1, 2.8, 9.9], [9.24, 9.36, 6.66]], "O": [[1.73, 0.54, 1.33], [6.49, 10.3, 8.62], [5.21, 11.64, 0.61], [10.75, 11.34, 5.74], [4.36, 9.69, 10.7], [11.46, 11.52, 9.66], [3.6, 9.65, 1.63], [9.4, 0.35, 8.17], [5.1, 10.15, 5.6], [1.12, 7.98, 1.1], [5.19, 3.82, 4.05], [5.7, 7.42, 0.85], [6.59, 9.67, 2.53], [8.31, 7.69, 3.9], [7.95, 4.59, 5.11], [11.47, 2.14, 7.42], [9.52, 6.68, 6.46], [9.62, 4.33, 11.33], [1.74, 4.71, 1.38], [10.83, 11.12, 2.33], [2.38, 9.08, 5.77], [1.91, 2.47, 10.87], [7.62, 10.64, 4.93], [1.71, 6.45, 7.29], [1.91, 3.34, 4.04], [8.74, 5.27, 2.77], [1.71, 8.28, 9.72], [11.17, 5.66, 1.63], [1.21, 10.2, 11.35], [10.96, 4.33, 4.5], [2.87, 6.69, 11.48], [9.96, 1.01, 11.49], [3.63, 3.48, 6.37], [3.5, 10.15, 7.84], [5.45, 3.99, 8.57], [9.48, 9.44, 9.24], [4.77, 1.11, 9.18], [4.31, 1.08, 5.86], [2.59, 11.48, 3.94], [6.62, 8.11, 6.38], [11.32, 6.9, 3.96], [0.27, 9.49, 7.89], [0.78, 5.15, 10.1], [10.77, 7.54, 10.78], [7.23, 9.85, 11.23], [6.62, 1.62, 6.82], [8.44, 7.52, 0.91], [7.97, 6.9, 9.56], [3.53, 2.26, 2.13], [7.5, 1.79, 4.19], [2.35, 6.24, 3.8], [7.45, 0.81, 10.47], [6.44, 4.88, 1.85], [8.27, 2.82, 1.85], [4.16, 7.54, 7.85], [11.48, 2.65, 1.62], [8.86, 3.95, 8.49], [5.1, 0.74, 3.47], [1.76, 0.36, 6.97], [10.18, 10.07, 11.54], [5.64, 7.22, 3.65]], "Zr": [[7.22, 3.71, 3.42], [7.18, 6.71, 2.22], [9.59, 5.98, 4.65], [9.17, 11.43, 10.01], [5.62, 9.36, 0.83], [0.74, 5.22, 3.29], [2.67, 8.72, 11.54], [0.75, 6.21, 0.08], [4.96, 2.37, 7.58], [5.84, 11.37, 10.2], [11.46, 0.13, 7.48], [1.79, 2.67, 1.09], [6.62, 8.86, 4.45], [11.47, 11.57, 0.57], [5.29, 9.19, 7.51], [6.31, 0.46, 5.14], [3.1, 11.02, 5.92], [3.78, 2.51, 4.32], [8.6, 8.25, 10.73], [11.56, 9.32, 9.95], [3.71, 0.13, 2.09], [2.08, 8.34, 7.63], [9.88, 3.99, 1.47]]}}, "density": {"method": "The volume that VASP's r²SCAN+rVV10 gave after the learned potential's quench.", "known_error": "It was 4% from the measured density (root mean square) in 45 oxide glasses and dense films.", "g_per_cm3": 5.34}, "thermal_conductivity": {"method": "Calculated by the harmonic theory of Allen and Feldman, in r²SCAN+rVV10 without spin, by our plane-wave PAW DFT code. That relaxed the cell's atoms again at its volume, to 0.003 eV/Å, and found its force constants by perturbation theory, at 500 eV and Γ. They were interpolated to 4×4×4 wavevectors, with the long-ranged forces of the Born charges. A mode's diffusivity sums its couplings to the others by the heat flux, and we gave that sum's delta function a Gaussian's standard deviation of 0.94 meV, which is four spacings of the lower half of the modes. The modes have Bose–Einstein statistics, and the structure is frozen at every temperature. Anharmonicity, the long free paths of sound waves, any electrons' heat and a film's interfaces are left out.", "known_error": "It usually reads low, and it failed its check on films. For about 55 bulk oxide glasses at room temperature, it gave a median 0.8 of the measured value, and 0.65 to 1.1 for eight in ten. About a quarter of those were measured as diffusivities, which we multiplied by our own heat capacities. For 19 oxide and nitride films the median was 0.8 too, but that range was 0.5 to 1.6, and it predicted the changes between one laboratory's films no better than assuming none. In–Zn and In–Ga–Zn oxides read 0.45 to 0.75, and no oxide of Hf or Zr could be checked. Other temperatures are nearly unchecked, and the cold values can be much lower still, as Si₃N₄'s was at 100 K.", "at_300_k_w_per_m_k": 0.661, "along_x_y_and_z_at_300_k_w_per_m_k": [0.711, 0.616, 0.656], "by_temperature_w_per_m_k": {"100 K": 0.358, "150 K": 0.479, "200 K": 0.563, "250 K": 0.621, "300 K": 0.661, "400 K": 0.709, "500 K": 0.734, "600 K": 0.749}}, "dielectric_response": {"method": "Perturbation theory in r²SCAN+rVV10 by our DFT code, on a shifted 2×2×2 mesh, with the ions' part from the harmonic modes at Γ. One soft mode can dominate that part in a cell.", "known_error": "These weren't themselves checked against measurements. In 356 oxide cells both constants were a median 2% above those of a method in VASP, whose static constant erred by about 25% against measured oxides. That one was 1.6 to 1.8 times too high for five of nine films with much La or Zr, and only 0.4 to 0.6 of the four highest measured constants, those of Nb₂O₅, SrTa₂O₆, LaLuO₃ and a bismuth borate.", "electronic_dielectric_constant": 3.96, "static_dielectric_constant": 18.8, "mean_born_charges_e": {"Ba": 2.79, "O": -2.45, "Zr": 4.69}}, "run_times": ["r²SCAN+rVV10 relaxation, perturbation theory with a field and Allen–Feldman sums in our DFT code (99 atoms): 572 s on 16 vCPUs (AMD EPYC)."]}